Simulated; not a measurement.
{"formula": "CaF2", "space_group": "Fm-3m", "property": "point defect", "of": {"defect": "Na on Ca's site"}, "method": {"name": "r²SCAN supercell at one k-point, searched from several starting structures in PBEsol, corrected for its size, and set against HSE06's band edges, with the energies of the states that are stable or nearly so from a larger supercell of 117 atoms", "program": "VASP 6.6.1, with our DFT code for the band edges and the permittivity, and pydefect 0.10.1 for the correction", "known_error": "Twenty-four acceptors' levels were 0.26 eV from measured ones on average, and mostly too deep, and localised holes were up to 0.8 eV too deep; formation energies were 0.5 eV off for Schottky and Frenkel pairs, nearly all in halides, and a like calculation of neutral oxygen vacancies was 0.8 eV off; those tests had no larger supercell, with which 21 acceptors' error fell from 0.22 to 0.16 eV."}, "notes": ["The remaining notes are on the crystal's structure and ground state.", "The gap of a halide in r²SCAN is typically 25 to 35% too narrow, by our tests."], "caution": "Some of these results are doubtful; see the notes after them.", "structure": {"cell": {"a": 5.44}, "sites": [["Ca", "4a", 0, 0, 0], ["F", "8c", 0.25, 0.25, 0.25]], "relaxed_in": "r²SCAN", "starting_structure": "a measured one from the Crystallography Open Database"}, "values": {"host_band_gap_eV": 9.45, "stable_charges": [0, -1], "further_charges_may_be_stable": true, "transition_levels": [{"charges": "0/-1", "above_valence_band_eV": 2.61, "below_conduction_band_eV": 6.84, "kind": "hole localised at the defect"}], "formation_energy_with_fermi_level_at_valence_band_top_eV": {"0": 0.58, "-1": 3.19}, "formation_energy_with_fermi_level_in_mid_gap_eV": -1.53, "growth_for_these_energies": {"favours_the_defect": "most", "chemical_potentials_from_elements_at_0_K_eV": {"Na": -4.81, "Ca": -10.55}, "in_equilibrium_with": ["F₂ gas at 1000 K and 1 bar", "solid NaF from the Materials Project"]}, "unpaired_electrons": {"0": 1, "-1": 0}, "capture_of_a_carrier": {"charge_before": 0, "captures": "electron", "zero_phonon_line_eV": 6.84, "relaxation_energy_eV": 2.95, "mean_phonon_energy_meV": 51, "huang_rhys_factor": 57.8, "classical_barrier_to_nonradiative_capture_eV": 1.29, "emission_peak_if_radiative_eV": 3.89, "emission_width_at_300_K_eV": 1.05}}, "ground_state": {"method": "r²SCAN", "program": "our DFT code", "energy_above_hull_meV_per_atom": 0, "magnetic_order": "none"}, "notes_on_the_results": {"notes": ["Charges from +3 to −1 were calculated, in a supercell of 60 atoms whose images lie 10.2 Å apart. There, at one mean-value k-point, away from Γ, VASP relaxed 14 defect structures with PBEsol, and then, with r²SCAN, the best at each charge that the defect held. A relaxation stops, often at its first step in the second functional, once it is predicted to gain under 4 meV more in the first or 8 meV in the second, and that gain is counted. One that runs out of steps may have up to 50 meV left. The size correction (after Kumagai and Oba) uses a static permittivity of 7.2.", "Aligned by the mean electrostatic potential, HSE06's valence-band top lies 1.03 eV below r²SCAN's, and its conduction-band bottom 0.38 eV above r²SCAN's, whose gap is 8.03 eV with the supercell's settings. Unless it is said below, a deep level stays put while those edges move, so its depth changes by that edge's shift.", "With r²SCAN, VASP also relaxed the states that are stable or nearly so in a larger supercell, of 117 atoms whose images lie 12.8 Å apart, and corrected them likewise. That changed their energies by +0.02 eV at 0 with the hole trapped and +0.04 eV at −1. The results include those changes, while the structures, the relaxation that follows a capture and any other state's energy are the first cell's. Counting from the valence-band top, the first cell alone gave (0/−1) at 2.58 eV.", "At the level (0/−1) the hole is localised on a pair of F that were 2.82 Å apart. Its energy is taken from the orbital that it empties, in the distorted cell with that orbital filled, since r²SCAN would spread it out, and moves with the valence-band top from r²SCAN to HSE06. It isn't known whether the defect can turn positive, since no starting structure put a second hole into the first one's distortion.", "At a charge of −1, it has 8 F at 2.44 Å, where Ca had 8 F at 2.36 Å. At a charge of 0 the defect has the localised hole. It is shared by two F, which close from 2.82 to 2.00 Å and hold 50% and 46% of its orbital.", "At a charge of 0 the defect can capture an electron from the conduction-band bottom, which frees 6.84 eV. The atoms then move, by 4.0 amu^½ Å in mass-weighted distance, and give 2.95 eV to phonons, so the emission peaks at 3.89 eV. Of that relaxation, 0.68 eV is the correction for the cell's size, mostly for the ions' polarisation beyond it. The motion and its forces are only those within the cell. By the forces that set off that motion, the phonons' mean energy is 51 meV, and so the Huang–Rhys factor is 58. That makes the band 0.91 eV wide at half its height in the cold, and 1.05 eV at 300 K. The two states' parabolas cross 1.3 eV up, which is the classical barrier to capture without light. Any error in HSE06's gap passes into these energies. Stiff modes rule the phonons' mean energy, so the Huang–Rhys factor is a lower bound. In our tests in GaN, this method's emission peaks were 0.15 to 0.9 eV too low.", "By this method a hole also traps itself in the perfect crystal, by 1.76 eV, so no more than the rest of its depth binds it to the defect.", "With the Fermi level at the valence-band top, the formation energy is 1.73 eV at a charge of +1. By these runs that charge is never stable, and in a larger cell the defect may not keep it.", "F₂ is taken as no richer than at 1000 K and 1 bar, and all else is at 0 K. With the Fermi level less than 6.26 eV below the conduction-band bottom its energy is below zero, so it would form until it had pushed the Fermi level back.", "Only the nearest neighbours are listed, so longer bonds may be left out. HSE06 often makes so wide a gap too narrow, by a few tenths of an eV or, in the widest, by over 2 eV, so levels may lie further from one edge or both than is given, and one just inside the true gap may be missed. The edges' error also passes into the formation energies of charged states, and of those with a shallow or localised carrier.", "The remaining notes are on the crystal's structure and ground state.", "Only estimates put some other structures of this formula higher, so one may still be lower. They rest partly on a stored DFT result in our DFT code's r²SCAN+rVV10, shifted by a fit to the scale of our DFT code's r²SCAN, and partly on a structure that a learned potential relaxed, and DFT didn't."]}, "run_times": {"this_property": ["Our DFT code, r²SCAN single point (3 atoms, 6×6×6 k-mesh): 3 s on 4 vCPUs (AMD EPYC).", "Our DFT code, HSE06 single point with band energies (3 atoms, 5×5×5 k-mesh, bands at 3 k-points): 5 s on 16 vCPUs (AMD EPYC).", "Our DFT code, r²SCAN single point with band energies (3 atoms, 432 k-points, bands at 4 k-points): 3 s on 4 vCPUs (AMD EPYC).", "Our DFT code, r²SCAN DFPT Γ-point phonons, permittivity and Born charges with their ground state (3 atoms, 6×6×6 k-mesh, 6×6×6 k-mesh for the density and further k-points of its own for the field's response): 6 s on 4 vCPUs (AMD EPYC).", "pydefect, finite-size charge corrections, 22 runs: 2 to 4 s each on 4 vCPUs, summing to 49 s.", "Its runs, timed or not, include those on the perfect crystal, and any on an element, but not those behind its hull of competing phases."]}}